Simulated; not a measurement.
{"formula": "Cs2CoRhS4", "space_group": "Fddd", "property": "refractive index and optical absorption", "method": {"name": "r²SCAN+rVV10 by independent particles, moved to HSE06's gap, without excitons, local fields, phonons or spin–orbit coupling", "program": "dft", "known_error": "We have no test on magnets, and in our tests on 54 other crystals with direct gaps over 1.2 eV, it missed the refractive index measured below the gap by 3% on average."}, "notes": ["HSE06 can open a false gap in a magnetic chalcogenide, pnictide or intermetallic compound of V, Cr, Fe, Co or Ni that is really a metal, or make a real gap far too wide: in one of our tests three times the measured one.", "The onsets share the error of HSE06's gap. In our tests on 44 magnetic insulators of 3d metals, HSE06 missed the measured gap, mostly an edge of absorption, by 0.7 eV on average, and was usually too wide.", "The remaining notes are on the crystal's structure and ground state.", "r²SCAN's large moments can open a gap in a chalcogenide or pnictide of Fe, Co or Ni that is really a metal, as FeSe is, though a real gap may also be over twice as wide.", "r²SCAN+rVV10 can choose the wrong magnetic order, or give one to a crystal that really has none."], "caution": "Some of these results are doubtful; see the notes after them.", "structure": {"origin_choice": 2, "cell": {"a": 5.513, "b": 13.747, "c": 23.647}, "sites": [["Cs", "16g", 0.125, 0.125, 0.4462], ["Co", "8a", 0.125, 0.125, 0.125], ["Rh", "8b", 0.125, 0.125, 0.625], ["S", "32h", 0.1168, 0.2851, 0.3227]], "relaxed_in": "r²SCAN+rVV10", "starting_structure": "a calculated one from the Alexandria database"}, "values": {"refractive_index_at_long_wavelengths": 2.9, "electronic_permittivity": 8.43, "refractive_index_at_589_nm": 2.33, "refractive_index_at_589_nm_by_polarisation": {"along a": 2.83, "along b": 2.28, "along c": 2.03}, "birefringence_at_long_wavelengths": 1.189, "birefringence_at_589_nm": 0.794, "abbe_number": null, "onset_of_direct_absorption_at_1_per_μm_eV": 1.18, "onset_above_band_gap_eV": 0.27, "onset_of_direct_absorption_at_10_per_μm_eV": 1.28, "direct_absorption_at_589_nm_per_μm": 36, "efficiency_of_an_ideal_solar_cell_0.5_μm_thick_by_direct_absorption_percent": 23.5}, "ground_state": {"method": "r²SCAN+rVV10", "program": "dft", "energy_above_hull_meV_per_atom": 95, "magnetic_order": "antiferromagnetic"}, "notes_on_the_results": {"notes": ["Every transition is moved up by 0.81 eV, which makes the least direct gap 1.13 eV, as in HSE06. The band gap in HSE06 is 0.91 eV, and without phonons nothing is absorbed between the two.", "The transition across r²SCAN+rVV10's least direct gap is forbidden or nearly so: its Kane energy 2|p|²/m is under 0.01 eV. The first transition at that point whose mean Kane energy is 1 eV or more lies 2.09 eV higher.", "Some polarisation reaches 1 per μm at 1.16 eV, and at 1.26 eV all of them do, a spread of 0.10 eV. By axis, it is first reached at 1.18 eV along a, 1.16 eV along b and 1.23 eV along c.", "Up to 8 eV, the mean ε₂, smoothed by 0.1 eV, has 5 peaks, of which the lowest in energy and the most prominent are 7.2 at 1.4 eV, 9.6 at 1.9 eV, 6.5 at 3.2 eV and 5.2 at 5.6 eV.", "Light of 589 nm lies above the direct gap, so the index there is the real part of a complex one, which we haven't tested and which can change fast with the wavelength. The mean index doesn't rise from 656 nm to 486, where it is 3.12 and 1.84, so it has no Abbe number.", "Sunlight (AM1.5G) offers 52.1 mA/cm² above the band gap of 0.91 eV, of which a film 500 nm thick on a mirror, with no reflection at its front, absorbs 41.3 by direct transitions. With only the radiative loss of a perfect absorber with that gap, a film's efficiency would be 23.5%. That is as uncertain as the absorption near the edge.", "The shift exceeds the gap that it corrects, so the strength of the absorption near the edge is uncertain. Where that absorption is strong, the index is uncertain too, even at long wavelengths. In a magnet one shift for all transitions is crude, and those within an ion's own shell, which colour many such crystals, are missing.", "The order of its spins splits polarisations that the given structure makes alike, so the spread of the onsets is unsure, and the birefringence may owe something to that order."]}, "run_times": {"this_property": ["HSE06 single point with band energies, 2 runs (32 atoms, 10 k-points, bands at 7 k-points, spin-polarised): 2.0 to 4.0 min each on 32 vCPUs (Intel Xeon).", "PBEsol+U single point, 2 runs (32 atoms, 6 k-points, spin-polarised): 36 to 51 s each on 4 vCPUs (Intel Xeon).", "PBEsol+U search for the lowest filling of the orbitals (32 atoms, 6 k-points, spin-polarised, light settings): 9.7 min on 4 vCPUs (Intel Xeon).", "r²SCAN+rVV10 single point with independent-particle optics (32 atoms, 40 k-points, 20-point k-mesh for the optics, 351 bands, k·p interpolation between the k-points, spin-polarised): 4.0 min on 16 vCPUs (Intel Xeon).", "r²SCAN+rVV10 single point with independent-particle optics (32 atoms, 40 k-points, 1 k-point for the optics, 81 empty bands, spin-polarised): 4.0 min on 16 vCPUs (Intel Xeon).", "Together these used 6.1 vCPU-hours."]}}